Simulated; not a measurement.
{"formula": "Sr5TeSe4", "space_group": "I4/m", "property": "large polarons", "method": {"name": "r²SCAN+rVV10, by Fröhlich's model and Feynman's solution of it, from the band masses, the Born charges and the vibrations at Γ, with the response to a field in r²SCAN", "program": "dft", "known_error": "In our tests on six simple semiconductors and halides, the electrons' coupling lay within 20% of the value that follows from measurements in five (listed by Devreese, arXiv:cond-mat/0004497) and was half of it in CuCl (whose measured phonon we took from memory), and holes, edges of d or f bands and compounds of Pb, Bi or Po weren't tested."}, "notes": ["Spin–orbit coupling is left out. Where an edge is made of the levels of Te or Se, other than s levels, it can change that carrier's mass severalfold, and the other values change with the mass.", "Masses are in electron masses, at the polar phonons' energy from each band edge, and α is the Fröhlich coupling. The model leaves out short-range forces, which can trap a carrier whatever its α.", "Here k is in the reciprocal vectors of the cell that is given.", "The remaining notes are on the crystal's structure and ground state.", "The gap in r²SCAN+rVV10 is typically 20 to 30% too narrow, by our tests.", "With spin–orbit coupling a gap in r²SCAN+rVV10 is usually too narrow, so it needn't be nearer the real one than the gap without."], "caution": "Some of these results are doubtful; see the notes after them.", "values": {"electron_frohlich_coupling": null, "electron_polaron_binding_meV": null, "electron_polaron_mass_m_e": null, "hole_frohlich_coupling": 2.13, "hole_polaron_binding_meV": 52, "hole_polaron_mass_m_e": 1.1, "mean_longitudinal_polar_phonon_meV": 24}, "structure": {"cell": {"a": 10.001, "c": 6.344}, "sites": [["Sr", "2a", 0, 0, 0], ["Sr", "8h", 0.1907, 0.3953, 0], ["Te", "2b", 0, 0, 0.5], ["Se", "8h", 0.1025, 0.6991, 0]], "relaxed_in": "r²SCAN+rVV10", "starting_structure": "a calculated one from the Alexandria database"}, "ground_state": {"method": "r²SCAN+rVV10", "program": "dft", "energy_above_hull_meV_per_atom": 18, "magnetic_order": "none"}, "notes_on_the_results": {"notes": ["ε∞ is 4.87 and ε₀ is 10.5, and 1/ε∞ − 1/ε₀, as a mean over directions, is 0.111. The longitudinal polar modes that screen most lie between 21 and 25 meV.", "Electrons, at the zone-boundary point k = (0.5, 0.5, 0): the conductivity mass is 0.38, and α uses ⟨√m⟩² = 0.42. Summed over the polar modes, α is 1.71, and with a mean phonon of 24 meV the length √(ħ/2mω) is 19.4 Å. The polaron is bound by 41.9 meV, and its mass is 0.55. With the band's anisotropy, the coupling is taken to add to the polaron's mass as α = 1.93 would in a round band. By direction and band, the masses run from about 0.28 to 1.2 or more, so one mass stands for them only roughly. None of these numbers for the electrons counts as a value, since in r²SCAN+rVV10 another valley at the zone-boundary point k = (1, 0, 0), or a flat stretch of the band, lies within 0.05 eV of their edge, and the model leaves that out.", "Holes, at Γ: the conductivity mass is 0.69, and α uses ⟨√m⟩² = 0.65, over 3 bands. Summed over the polar modes, α is 2.13, and with a mean phonon of 24 meV the length √(ħ/2mω) is 15.6 Å. The polaron is bound by 52.5 meV, and its mass is 1.1. The bands' mixing, which is left out, would make the polaron heavier. By direction and band, the masses run from about 0.19 to 1.3 or more, so one mass stands for them only roughly."]}, "run_times": {"this_property": ["r²SCAN+rVV10 finite-difference Γ-point phonons with their ground state (10 atoms, 45 k-points): 39 s on 16 vCPUs (AMD EPYC).", "r²SCAN DFPT permittivity and Born charges with their ground state (10 atoms, 45 k-points, further k-points of its own for the field's response): 23 s on 16 vCPUs (AMD EPYC).", "r²SCAN+rVV10 single point with band energies, 2 runs (10 atoms, 32 k-points): 10 s (bands at 49 k-points) and 13 s (bands at 91 k-points) on 16 vCPUs (AMD EPYC).", "r²SCAN+rVV10 single point with band energies, 2 runs (10 atoms, 32 k-points, bands at 3 k-points): 9 to 11 s each on 4 vCPUs (AMD EPYC).", "Together these used 24 vCPU-minutes."]}}